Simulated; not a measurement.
{"formula": "Ta3Ru5", "space_group": "Cmmm", "property": "plasma frequency and Fermi velocity", "method": {"name": "r²SCAN", "program": "The DFT code and BoltzTraP2 26.3.1", "known_error": "In our tests on 28 metals, its plasma frequencies missed the measured ones by 13% in the median and were mostly too high, most of all in the magnets Fe and FeSn, at 1.7 and 2.6 times the measured."}, "notes": ["BoltzTraP2 interpolated the bands from 283 irreducible k-points. The sums over the Fermi surface are at 300 K, without spin–orbit coupling. The plasma frequency is Drude's, unscreened. All electrons are taken to have one mean free path λ, which isn't calculated. Correlations that make electrons heavier are left out."], "values": {"plasma_frequency_eV": 4.42, "rms_fermi_velocity_1e5_m_per_s": 4.48, "resistivity_times_mean_free_path_1e-16_ohm_m2": 12.2, "lowest_plasma_frequency_eV": 3.85, "highest_plasma_frequency_eV": 4.9, "resistivity_times_mean_free_path_along_best_axis_1e-16_ohm_m2": 9.91, "resistivity_times_mean_free_path_along_worst_axis_1e-16_ohm_m2": 15.5}, "structure": {"cell": {"a": 6.996, "b": 8.306, "c": 4.179}, "sites": [["Ta", "2a", 0, 0, 0], ["Ta", "4j", 0, 0.2877, 0.5], ["Ru", "2b", 0.5, 0, 0], ["Ru", "4e", 0.25, 0.25, 0], ["Ru", "4h", 0.217, 0, 0.5]], "relaxed_in": "r²SCAN", "starting_structure": "a calculated one from the Alexandria database"}, "ground_state": {"method": "r²SCAN", "program": "dft", "energy_above_hull_meV_per_atom": 39, "magnetic_order": "none"}, "notes_on_the_results": {"notes": ["The plasma frequency is 4.90 eV along c, 4.43 along b and 3.85 along a, with a root mean square of 4.42.", "The resistivity times λ is 9.91 × 10⁻¹⁶ Ω m² along c, 12.3 along b and 15.5 along a, with a harmonic mean of 12.2.", "The remaining notes are on the crystal's structure and ground state.", "The crystal lies 39 meV per atom above another structure of this formula, one built by analogy with a form of Ta₂Ru₅Ge, in space group Pbam."]}, "run_times": {"this_property": ["r²SCAN single point with band energies (8 atoms, 360 k-points, bands at 112 k-points): 15 s on 4 vCPUs (AMD EPYC).", "r²SCAN single point with band energies, 2 runs (8 atoms, 360 k-points): 8 s (bands at 283 k-points) and 9 s (bands at 320 k-points) on 16 vCPUs (AMD EPYC).", "BoltzTraP2, band interpolation and Boltzmann transport, 2 runs (8 atoms): 4 s (7 bands, 112 irreducible k-points) and 5 s (8 bands, 283 irreducible k-points) on 4 vCPUs (AMD EPYC).", "Together these used 6.1 vCPU-minutes."]}}